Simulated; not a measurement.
{"formula": "Fe2Pd3Ag", "space_group": "P4/mmm", "property": "relaxed structure and formation energy", "method": {"name": "r²SCAN", "program": "dft", "known_error": "On magnetic metals in our tests, it missed measured formation enthalpies by 0.08 eV per atom and volumes by 2% on average. Its competing phases and elements may have used any of our builds. Put on one zero, their energies agreed within 0.13 meV per atom in nine of ten, but about one magnetic run in fifty ended in another state."}, "notes": ["A learned potential took the relaxation's first steps, and DFT finished it. No distortion of lower symmetry was looked for, except any that an order of spins or orbitals brings, so the crystal may be unstable against one.", "The hull is built from a list of measured and predicted phases of these elements, in the same method. Most of those were relaxed by a learned potential and then loosely by DFT, which in a few left the potential's cell as it was.", "In our tests the cohesive energies of 22 transition metals missed by 0.4 eV per atom on average, and a compound carries its elements' errors in proportion.", "The states at the Fermi level are averaged over about 0.1 eV.", "A label such as Pd1 counts that element's sites, in the structure's order.", "The formation energy is relative to ferromagnetic bcc Fe, fcc Pd (ferromagnetic in r²SCAN, unlike the real metal; the moments lower that metal by about 10 meV per Pd atom) and fcc Ag.", "Our list of phases has no other structure of this formula, so none was compared.", "r²SCAN puts the magnetic metals Cr, Fe and Co too low in energy beside many of their compounds, so one that has been made can seem unstable, most of all where that element is among its competing phases. In our tests, the formation energies of CoSb, Co₂P, Zr₂Co, HfCo₂, FeGe, FeSi and Cr₃Si lay about 0.1 to 0.2 eV per atom above measured ones, but those of Pt's alloys with Cr or Fe (CrPt₃, FePt, FePt₃ and Fe₃Pt) lay about as far below.", "r²SCAN can give a metal moments that are too large, or that the real one lacks, and can choose the wrong order."], "structure": {"cell": {"a": 2.768, "c": 11.35}, "sites": [["Fe", "2g", 0, 0, 0.1605], ["Pd", "1c", 0.5, 0.5, 0], ["Pd", "2h", 0.5, 0.5, 0.3148], ["Ag", "1b", 0, 0, 0.5]], "relaxed_in": "r²SCAN", "before_relaxation": {"source": "a calculated one from the Alexandria database", "space_group": "P4/mmm", "cell": {"a": 2.786, "c": 11.436}, "sites": [["Fe", "2g", 0, 0, 0.1599], ["Pd", "1c", 0.5, 0.5, 0], ["Pd", "2h", 0.5, 0.5, 0.3135], ["Ag", "1b", 0, 0, 0.5]]}}, "values": {"formation_energy_eV_per_atom": -0.11, "energy_above_hull_meV_per_atom": 15, "cohesive_energy_eV_per_atom": 4.19, "band_gap_eV": 0.0, "states_at_fermi_level_per_eV_per_atom": 0.7, "unenhanced_sommerfeld_coefficient_mJ_per_K2_per_mol_of_atoms": 1.64, "density_g_per_cm3": 10.28, "volume_Å3_per_atom": 14.5, "magnetic_order": "ferromagnetic", "kind_of_order_is_decided_in_this_method": true, "net_moment_μB_per_formula_unit": 7.26, "dimensions_of_bonding": 3, "is_polar": false, "nearest_neighbours_Å": {"Fe–Pd": 2.63, "Ag–Ag": 2.77}, "neighbours": {"Fe": "8 Pd (4 at 2.63 and 4 at 2.67 Å) and 4 Fe at 2.77 Å [cuboctahedron]", "Pd1": "8 Fe at 2.67 Å and 4 Pd at 2.77 Å [cuboctahedron]", "Pd2": "4 Fe at 2.63 Å, 4 Pd at 2.77 Å and 4 Ag at 2.87 Å [cuboctahedron]", "Ag": "4 Ag at 2.77 Å and 8 Pd at 2.87 Å [cuboctahedron]"}, "shortest_distances_of_other_pairs_Å": {"Fe–Ag": 3.85}, "lowest_mixture_of_other_formulas": [{"formula": "FePd2", "space_group": "I4/mmm", "share_of_atoms": 0.6, "formation_energy_eV_per_atom": -0.161, "structure_is_from": "Alexandria"}, {"formula": "PdAg3", "space_group": "P4/mmm", "share_of_atoms": 0.222, "formation_energy_eV_per_atom": -0.075, "structure_is_by_analogy": true}, {"formula": "Fe3Pd", "space_group": "P4/nmm", "share_of_atoms": 0.178, "formation_energy_eV_per_atom": -0.07, "structure_is_from": "our own calculations"}], "energy_above_that_mixture_meV_per_atom": 15}, "run_times": {"relaxation_and_ground_state": ["The learned potential PET-OMat, first guess at the structure, which DFT may not use (6 atoms): 12 s on 4 vCPUs (AMD EPYC).", "r²SCAN single point, 11 runs: from 10 s (6 atoms, 512 k-points, light settings) to 32 s (12 atoms, 256 k-points, spin-polarised, light settings) on 4 vCPUs (AMD EPYC), summing to 3.5 min.", "r²SCAN single point, 7 runs (spin-polarised): from 10 s (12 atoms, 256 k-points, light settings) to 30 s (24 atoms, 128 k-points, light settings) on 16 vCPUs (AMD EPYC), summing to 2.0 min.", "r²SCAN relaxation, 4 runs (spin-polarised, 4 steps): from 11 s (6 atoms, 484 k-points) to 29 s (12 atoms, 648 k-points) on 16 vCPUs (AMD EPYC), summing to 70 s.", "r²SCAN single point, 2 runs (12 atoms, 256 k-points, spin-polarised, light settings): 52 to 81 s each on 4 vCPUs (AMD EPYC).", "r²SCAN single point (12 atoms, 486 k-points, spin-polarised): 60 s on 16 vCPUs (AMD EPYC).", "r²SCAN relaxation, 2 runs (12 atoms, spin-polarised): 53 s (256 k-points, 5 steps) and 2.3 min (486 k-points, 6 steps) on 16 vCPUs (AMD EPYC).", "r²SCAN single point with band energies (6 atoms, 1,296 k-points, bands at 241 k-points, spin-polarised): 16 s on 16 vCPUs (AMD EPYC).", "Together these used 2.4 vCPU-hours."]}}